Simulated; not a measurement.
{"formula": "MnUO4", "space_group": "Imma", "property": "infrared spectrum", "method": {"name": "r²SCAN+U (U = 1.7 eV on Mn and 1 eV on uranium), from the harmonic vibrations at Γ and the Born charges, with those charges from Berry phases, and with the electronic permittivity in HSE06", "program": "dft", "known_error": "In our tests of r²SCAN on 200 measured infrared and Raman lines of 41 crystals, half of the frequencies were within 1.6% and nine in ten within 7%, soft ones worst, but no intensity was compared with a measurement; none of those tests was on a magnet."}, "notes": ["In our tests HSE06's electronic permittivity was 5% below the measured one in MnO, and 7 to 25% below PBEsol+U's in four oxides.", "By symmetry, the optical modes are 5Ag + 2B1g + 4B2g + 4B3g, seen in Raman spectra alone; 6B1u + 5B2u + 4B3u, seen in infrared spectra alone; and 3Au, seen in neither.", "Only a few kinds of bond are examined in naming a mode's motion, so it may also stretch others.", "The lines are at their harmonic, transverse frequencies. Stability away from Γ wasn't calculated. Intensities are areas, averaged over directions and for a mole of the formula as it's written. A relative one has the largest as 100, and is null where symmetry forbids the line. Brackets give the direction of the field that is absorbed. Only the main shares of the kinetic energy are given.", "The values leave out spin–orbit coupling.", "The remaining notes are on the crystal's structure and ground state.", "In our tests on oxides of divalent Mn or Ni, the gap in r²SCAN with a U was mostly too narrow, by up to 1.8 eV.", "With spin–orbit coupling a gap in r²SCAN+U is usually too narrow, so it needn't be nearer the real one than the gap without.", "r²SCAN+U can choose the wrong magnetic order, or give one to a crystal that really has none."], "structure": {"cell": {"a": 6.649, "b": 7.007, "c": 6.726}, "sites": [["Mn", "4a", 0, 0, 0], ["U", "4e", 0, 0.25, 0.4823], ["O", "8h", 0, 0.0137, 0.6907], ["O", "8i", 0.2063, 0.25, 0.0188]], "relaxed_in": "r²SCAN+U (U = 1.7 eV on Mn and 1 eV on uranium)", "starting_structure": "a measured one from the Crystallography Open Database"}, "values": {"infrared_active_lines": 15, "strongest_line_cm-1": 575, "its_intensity_km_per_mol": 1988, "total_intensity_km_per_mol": 5862, "highest_polar_longitudinal_frequency_cm-1": 778, "lines": [{"frequency_cm-1": 36, "symmetry": "Ag", "relative_intensity": null, "raman_active": true, "kinetic_energy": "U 82%, O 18%"}, {"frequency_cm-1": 103, "symmetry": "Au", "relative_intensity": null, "raman_active": false, "kinetic_energy": "Mn 69%, O 31%"}, {"frequency_cm-1": 106, "symmetry": "B2g", "relative_intensity": null, "raman_active": true, "kinetic_energy": "O 50%, U 50%"}, {"frequency_cm-1": 132, "symmetry": "B2g", "relative_intensity": null, "raman_active": true, "kinetic_energy": "O 65%, U 35%"}, {"frequency_cm-1": 139, "symmetry": "B2u (∥ b)", "relative_intensity": 0, "raman_active": false, "kinetic_energy": "Mn 78%, U 20%"}, {"frequency_cm-1": 161, "symmetry": "B3u (∥ a)", "relative_intensity": 19, "raman_active": false, "kinetic_energy": "Mn 77%, O 17%"}, {"frequency_cm-1": 180, "symmetry": "B3u (∥ a)", "relative_intensity": 0, "raman_active": false, "kinetic_energy": "O 95%"}, {"frequency_cm-1": 183, "symmetry": "B1u (∥ c)", "relative_intensity": 0, "raman_active": false, "kinetic_energy": "Mn 86%", "motion": "stretches Mn–O"}, {"frequency_cm-1": 184, "symmetry": "Au", "relative_intensity": null, "raman_active": false, "kinetic_energy": "O 69%, Mn 31%", "motion": "stretches Mn–O"}, {"frequency_cm-1": 219, "symmetry": "B1u (∥ c)", "relative_intensity": 6, "raman_active": false, "kinetic_energy": "O 68%, U 20%"}, {"frequency_cm-1": 226, "symmetry": "B2u (∥ b)", "relative_intensity": 0, "raman_active": false, "kinetic_energy": "Mn 98%"}, {"frequency_cm-1": 237, "symmetry": "B1g", "relative_intensity": null, "raman_active": true, "kinetic_energy": "O 100%"}, {"frequency_cm-1": 239, "symmetry": "B3g", "relative_intensity": null, "raman_active": true, "kinetic_energy": "U 80%, O 20%"}, {"frequency_cm-1": 247, "symmetry": "B1u (∥ c)", "relative_intensity": 8, "raman_active": false, "kinetic_energy": "Mn 76%, O 17%"}, {"frequency_cm-1": 262, "symmetry": "Ag", "relative_intensity": null, "raman_active": true, "kinetic_energy": "O 83%, U 17%"}, {"frequency_cm-1": 273, "symmetry": "B3g", "relative_intensity": null, "raman_active": true, "kinetic_energy": "O 97%", "motion": "stretches U–O"}, {"frequency_cm-1": 277, "symmetry": "B1g", "relative_intensity": null, "raman_active": true, "kinetic_energy": "O 100%", "motion": "stretches Mn–O"}, {"frequency_cm-1": 286, "symmetry": "B3u (∥ a)", "relative_intensity": 2, "raman_active": false, "kinetic_energy": "O 84%"}, {"frequency_cm-1": 309, "symmetry": "B2u (∥ b)", "relative_intensity": 65, "raman_active": false, "kinetic_energy": "O 83%", "motion": "stretches Mn–O"}, {"frequency_cm-1": 335, "symmetry": "B2g", "relative_intensity": null, "raman_active": true, "kinetic_energy": "O 100%"}, {"frequency_cm-1": 340, "symmetry": "B3g", "relative_intensity": null, "raman_active": true, "kinetic_energy": "O 83%, U 17%", "motion": "stretches Mn–O"}, {"frequency_cm-1": 381, "symmetry": "Au", "relative_intensity": null, "raman_active": false, "kinetic_energy": "O 100%", "motion": "stretches Mn–O"}, {"frequency_cm-1": 384, "symmetry": "Ag", "relative_intensity": null, "raman_active": true, "kinetic_energy": "O 99%", "motion": "stretches U–O"}, {"frequency_cm-1": 395, "symmetry": "B1u (∥ c)", "relative_intensity": 0, "raman_active": false, "kinetic_energy": "O 92%", "motion": "stretches U–O"}, {"frequency_cm-1": 403, "symmetry": "B2u (∥ b)", "relative_intensity": 57, "raman_active": false, "kinetic_energy": "O 96%", "motion": "stretches U–O"}, {"frequency_cm-1": 471, "symmetry": "B2u (∥ b)", "relative_intensity": 3, "raman_active": false, "kinetic_energy": "O 98%", "motion": "stretches Mn–O and U–O"}, {"frequency_cm-1": 487, "symmetry": "B1u (∥ c)", "relative_intensity": 33, "raman_active": false, "kinetic_energy": "O 93%", "motion": "stretches Mn–O and U–O"}, {"frequency_cm-1": 491, "symmetry": "Ag", "relative_intensity": null, "raman_active": true, "kinetic_energy": "O 100%", "motion": "stretches U–O and Mn–O"}, {"frequency_cm-1": 557, "symmetry": "B3g", "relative_intensity": null, "raman_active": true, "kinetic_energy": "O 99%", "motion": "stretches Mn–O and U–O"}, {"frequency_cm-1": 573, "symmetry": "B2g", "relative_intensity": null, "raman_active": true, "kinetic_energy": "O 85%", "motion": "stretches U–O"}, {"frequency_cm-1": 575, "symmetry": "B3u (∥ a)", "relative_intensity": 100, "raman_active": false, "kinetic_energy": "O 86%", "motion": "stretches U–O"}, {"frequency_cm-1": 668, "symmetry": "Ag", "relative_intensity": null, "raman_active": true, "kinetic_energy": "O 100%", "motion": "stretches U–O and Mn–O"}, {"frequency_cm-1": 704, "symmetry": "B1u (∥ c)", "relative_intensity": 0, "raman_active": false, "kinetic_energy": "O 100%", "motion": "stretches U–O"}]}, "ground_state": {"method": "r²SCAN+U", "program": "dft", "energy_above_hull_meV_per_atom": 17, "magnetic_order": "ferromagnetic"}, "notes_on_the_results": {"notes": ["The Born charges, as means over directions and each element's atoms, are 2.72 for Mn, 6.28 for U and −2.25 for O. A line's dipole needn't follow from the mean Born charges, since their principal values run from 3.82 to 8.21 for U and from −4.03 to −0.88 for O."]}, "run_times": {"this_property": ["r²SCAN+U finite-difference Γ-point phonons with their ground state (12 atoms, 192 k-points, spin-polarised): 4.0 min on 16 vCPUs (AMD EPYC).", "r²SCAN+U single point with Berry-phase polarisation, 14 runs (12 atoms, 7×7×7 k-mesh, spin-polarised): 42 s to 1.9 min each on 16 vCPUs, summing to 20 min.", "HSE06 single point (12 atoms, 4×4×4 k-mesh, spin-polarised): 1.8 min on 16 vCPUs (AMD EPYC).", "HSE06 DFPT permittivity and Born charges with their ground state (12 atoms, 4×4×4 k-mesh, 4×4×4 k-mesh for the field's response in a reduced basis, 8×8×8 k-mesh for the sum of the electric susceptibility, 2×2×2 k-mesh for the exact exchange in that response, spin-polarised): 37 min on 32 vCPUs (AMD EPYC).", "Together these used 26 vCPU-hours."]}}